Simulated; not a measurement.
{"formula": "Fe3O4", "space_group": "Imma", "property": "electric field gradients and quadrupole couplings", "method": {"name": "r²SCAN+U (U = 2.5 eV on Fe)", "program": "dft", "known_error": "In our tests on 74 crystals, none a known magnet or with a U, 83 quadrupole couplings lay typically 10% from the measured ones, but small ones can be far off, and in four salts with nearly degenerate d orbitals Fe's Mössbauer splittings were mostly 1.6 to 3 times too large."}, "notes": ["The gradients are for atoms at rest. Vzz is the tensor's principal value of largest size. A coupling is the size of eQVzz/h, for the isotope's tabulated quadrupole moment Q (Stone, IAEA, INDC(NDS)-0833, 2021). A site's number counts its element's sites in the structure's order.", "The gradients are those of the magnetic state, whose order, uneven filling of the orbitals or slight distortion can give a site a gradient or an asymmetry that the structure's symmetry forbids. Where it makes a site's atoms differ, the largest is given. An NQR line leaves out the hyperfine field of that order, which would split it.", "The remaining notes are on the crystal's structure and ground state.", "In our tests on oxides, the gap in r²SCAN with a U missed measured ones by 0.5 eV on average, and was about as often too wide as too narrow.", "r²SCAN+U can choose the wrong magnetic order, or give one to a crystal that really has none.", "With a U, an order of the d orbitals can distort a crystal far more than it really does."], "caution": "The crystal's structure or ground state is in some doubt; see the notes after the results.", "structure": {"cell": {"a": 5.914, "b": 5.979, "c": 8.506}, "sites": [["Fe", "4a", 0, 0, 0], ["Fe", "4c", 0.25, 0.25, 0.25], ["Fe", "4e", 0, 0.25, 0.6309], ["O", "8h", 0, 0.0041, 0.2382], ["O", "8i", 0.2358, 0.25, 0.9982]], "relaxed_in": "r²SCAN+U (U = 2.5 eV on Fe)", "starting_structure": "a measured one from the Crystallography Open Database"}, "values": {"sites": {"Fe1": {"Vzz_1e21_V_per_m2": -2.47, "asymmetry": 0.06}, "Fe2": {"Vzz_1e21_V_per_m2": 17.9, "asymmetry": 0.21}, "Fe3": {"Vzz_1e21_V_per_m2": 0.6, "asymmetry": 0.64}, "O1": {"Vzz_1e21_V_per_m2": 3.35, "asymmetry": 0.28, "Vzz_axis": "towards a neighbouring Fe", "isotope": "17O", "quadrupole_coupling_size_MHz": 2.07, "highest_NQR_line_MHz": 0.613}, "O2": {"Vzz_1e21_V_per_m2": 3.18, "asymmetry": 0.79, "Vzz_axis": "towards a neighbouring Fe", "isotope": "17O", "quadrupole_coupling_size_MHz": 1.97, "highest_NQR_line_MHz": 0.538}}}, "ground_state": {"method": "r²SCAN+U", "program": "dft", "energy_above_hull_meV_per_atom": 0, "magnetic_order": "ferrimagnetic"}, "notes_on_the_results": {"notes": ["By Löwdin's projections, O1's p orbital along the axis of Vzz holds 1.69 electrons, and the two across it 1.77 each on average; O2's p orbital along the axis of Vzz holds 1.70 electrons, and the two across it 1.77 each on average. These counts move charge from anions to cations, so they compare only between sites with like neighbours, and to about 0.03 electron. So small an imbalance says little about the gradient.", "The remaining notes are on the crystal's structure and ground state.", "The crystal's relaxation began in space group Fd-3m with 14 atoms in the primitive cell, and didn't keep that symmetry.", "The electrons with a U may settle in several states, and this is the lowest that a search found in this cell."]}, "run_times": {"this_property": ["r²SCAN+U single point with electric field gradients (14 atoms, 245 k-points, spin-polarised): 27 s on 16 vCPUs (Intel Xeon).", "r²SCAN+U single point (14 atoms, 245 k-points, spin-polarised): 11 s on 16 vCPUs (AMD EPYC).", "Together these used 10 vCPU-minutes."]}}